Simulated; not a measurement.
{"material": "amorphous Hf₈₅La₁₅ oxide", "family": "amorphous high-κ oxides", "design": {"base": "Hf", "second": "La", "second_percent": 15, "third": null, "third_percent": 0, "fourth": null, "fourth_percent": 0, "nitrogen": 0}, "nominal_atomic_percent": {"Hf": 29.06, "La": 5.13, "O": 65.81}, "method": "One cell of this glass, which learned potentials quenched from the melt and DFT then relaxed. One cell's values scatter about the glass's. Springs kept the hot anions from pairing. So fast a quench leaves more disorder than a real glass has, and the composition may really crystallise or unmix. VASP then calculated the cells in r²SCAN+rVV10 at one k-point, without spin. A cell counts as relaxed if no force is over 0.15 eV/Å. A learned potential proposes how the ions follow a strain or a field, and directions in which it slides are pinned. That can leave one cell's modulus a fifth too high. The moduli are Voigt's averages, an upper bound. Neighbours are counted within 1.32 times the cation's usual distance to its three nearest anions, and their means are over the cations. The mean bond length averages each kind of bond's median. The formation energy is from the elements' crystals and molecules, whose runs had their own cutoff and k-meshes, with no correction. The electrons' responses are plain r²SCAN's. The spectrum is of independent electrons on a finer mesh, with the empty bands raised by HSE06's shift. Tauc's line is fitted where α is 30,000 to 200,000 per cm, and no gap is given where it ends well below the cells' lowest transitions. The index is at 633 nm, from ε∞ in a finite field, with that spectrum's dispersion.", "check_against_measurements": {"summary": "Against measurements on dense films and bulk glasses of oxides and oxynitrides, this method's mean error, and its root-mean-square error in a change, were: density 1% low and 5% (45 cases); Young's modulus 18% low and 21% (29 cases); index 1% high and 3% (34 cases); dielectric constant κ 3% low and 37% (76 cases); Tauc gap 13% low and 23% (31 cases, and 1 with no value). Over amorphous materials of all sorts, they were 1% high and 2% for 50 bond lengths, and 1% high and 13% for 53 coordination numbers. No formation energy or thermal conductivity was compared.", "properties": {"density": {"bar": "met", "least_change_taken_as_resolved": "12%"}, "Young's modulus": {"bar": "missed, with an error in a change of 21% (23% among films), against a bar of 11% and 64% for predicting no change", "least_change_taken_as_resolved": "26%"}, "refractive index": {"bar": "missed, with an error in a change of 4.1% among films, against a bar of 3.5% and 19% for predicting no change", "least_change_taken_as_resolved": "7%"}, "dielectric constant κ": {"bar": "missed, with an error in a change of 37% (45% among films), against a bar of 15% and 90% for predicting no change", "least_change_taken_as_resolved": "57%"}, "Tauc gap": {"bar": "missed, with an error in a change of 23%, against a bar of 9% and 39% for predicting no change", "least_change_taken_as_resolved": "26%"}, "mean bond length": {"bar": "missed, with an error in a change of 2.7% among films, against a bar of 2% and 22% for predicting no change", "least_change_taken_as_resolved": "4%"}, "mean coordination number": {"bar": "missed, with an error in a change of 13% (15% among films), against a bar of 10% and 69% for predicting no change", "least_change_taken_as_resolved": "17%"}}}, "atoms_in_the_cell": {"Hf": 29, "La": 6, "O": 67}, "density_g_per_cm3": 8.636, "youngs_modulus_gpa": 140.758, "mean_coordination": 6.371, "mean_bond_length_angstrom": 2.17, "formation_energy_ev_per_atom": -3.758, "static_dielectric_constant": 18.758, "refractive_index": 2.059, "tauc_gap_ev": 5.613, "bulk_modulus_gpa": 126.969, "shear_modulus_gpa": 53.51, "electronic_dielectric_constant": 4.121, "hse06_gap_between_levels_at_gamma_ev": 5.411, "failures": [], "structure_from_the_learned_potential": {"cubic_cell_side_angstrom": 11.113, "positions_angstrom": {"Hf": [[9.605, 3.924, 1.488], [8.174, 3.042, 6.807], [9.201, 6.549, 3.527], [4.622, 1.024, 0.932], [7.255, 10.17, 0.483], [4.588, 2.711, 6.542], [4.915, 7.686, 6.423], [8.046, 8.598, 5.581], [0.299, 3.466, 10.092], [3.602, 2.286, 9.241], [5.981, 6.444, 3.224], [10.809, 3.38, 4.809], [9.08, 6.575, 10.83], [0.86, 1.751, 2.089], [0.999, 0.663, 7.172], [10.25, 9.328, 1.282], [1.766, 7.34, 0.445], [5.463, 10.851, 4.164], [3.592, 4.327, 0.816], [1.832, 10.657, 10.834], [7.364, 6.441, 8.057], [5.3, 7.341, 10.496], [2.778, 5.532, 8.689], [9.221, 0.429, 3.704], [4.077, 8.953, 1.96], [10.794, 5.946, 6.974], [3.265, 2.192, 3.777], [2.227, 8.679, 7.708], [9.713, 0.842, 9.471]], "La": [[10.055, 8.916, 8.766], [6.874, 3.001, 3.487], [2.482, 5.626, 3.912], [1.398, 9.637, 3.922], [6.157, 10.546, 8.361], [7.141, 3.046, 10.201]], "O": [[10.332, 10.945, 7.766], [1.446, 3.278, 3.59], [7.694, 3.333, 1.353], [7.255, 0.606, 3.916], [3.106, 6.795, 6.993], [5.429, 7.09, 8.404], [10.101, 2.224, 2.813], [7.402, 4.454, 8.087], [10.99, 10.916, 2.593], [4.181, 9.266, 7.461], [2.094, 5.553, 1.324], [5.56, 7.489, 1.511], [0.812, 4.979, 8.481], [3.737, 3.733, 5.007], [2.541, 7.738, 2.602], [1.206, 9.232, 1.045], [5.023, 1.568, 2.877], [0.434, 7.79, 7.251], [9.802, 4.173, 6.544], [4.404, 1.084, 5.27], [8.575, 8.542, 0.268], [8.251, 1.795, 8.308], [9.566, 2.318, 10.787], [3.536, 8.329, 0.072], [0.251, 1.979, 8.743], [4.812, 2.913, 10.929], [5.718, 10.296, 1.993], [9.858, 4.735, 10.6], [10.1, 4.725, 3.381], [3.882, 9.642, 3.874], [7.413, 5.225, 3.763], [4.562, 6.861, 4.535], [10.665, 10.438, 10.609], [0.426, 3.518, 1.022], [6.42, 0.874, 0.046], [3.033, 2.506, 1.694], [7.534, 7.819, 3.681], [6.412, 3.077, 5.87], [2.372, 3.743, 10.107], [1.142, 1.299, 0.148], [3.235, 10.712, 1.328], [6.148, 9.507, 5.606], [8.646, 10.589, 1.905], [3.626, 0.542, 10.189], [1.666, 10.048, 6.245], [2.068, 7.315, 9.444], [0.373, 1.664, 5.631], [0.763, 5.194, 5.448], [3.998, 4.064, 7.968], [7.917, 8.687, 7.631], [9.319, 10.024, 4.974], [9.435, 6.973, 5.554], [10.88, 7.508, 11.042], [5.379, 1.787, 8.302], [10.441, 8.006, 2.841], [9.354, 6.563, 8.595], [2.021, 0.724, 3.527], [8.841, 5.916, 1.554], [4.77, 4.877, 2.387], [2.782, 1.693, 7.502], [7.119, 6.356, 10.207], [6.736, 6.853, 6.181], [5.917, 9.248, 10.295], [8.918, 2.305, 4.994], [1.616, 10.157, 8.897], [4.057, 5.692, 10.416], [8.144, 10.66, 9.753]]}}, "structure_relaxed_by_dft": {"cubic_cell_side_angstrom": 11.084, "positions_angstrom": {"Hf": [[9.575, 3.907, 1.486], [8.155, 3.021, 6.792], [9.179, 6.526, 3.513], [4.613, 1.014, 0.922], [7.246, 10.137, 0.479], [4.565, 2.723, 6.531], [4.9, 7.678, 6.394], [8.031, 8.57, 5.561], [0.298, 3.448, 10.072], [3.59, 2.287, 9.222], [5.968, 6.419, 3.205], [10.788, 3.381, 4.798], [9.057, 6.546, 10.797], [0.866, 1.749, 2.07], [1.002, 0.647, 7.148], [10.225, 9.306, 1.276], [1.765, 7.323, 0.474], [5.447, 10.832, 4.158], [3.564, 4.31, 0.819], [1.832, 10.621, 10.796], [7.326, 6.425, 8.042], [5.271, 7.329, 10.457], [2.762, 5.529, 8.671], [9.207, 0.444, 3.706], [4.078, 8.933, 1.96], [10.751, 5.926, 6.966], [3.251, 2.187, 3.774], [2.22, 8.655, 7.686], [9.703, 0.837, 9.446]], "La": [[10.013, 8.891, 8.751], [6.833, 2.996, 3.488], [2.48, 5.615, 3.915], [1.376, 9.609, 3.902], [6.141, 10.551, 8.354], [7.122, 3.047, 10.165]], "O": [[10.301, 10.915, 7.736], [1.449, 3.271, 3.58], [7.662, 3.326, 1.354], [7.241, 0.594, 3.904], [3.084, 6.781, 6.953], [5.38, 7.062, 8.378], [10.081, 2.225, 2.806], [7.381, 4.436, 8.061], [10.959, 10.898, 2.564], [4.169, 9.252, 7.442], [2.079, 5.532, 1.348], [5.56, 7.471, 1.493], [0.8, 4.969, 8.477], [3.73, 3.74, 4.998], [2.529, 7.72, 2.581], [1.205, 9.212, 1.053], [5.004, 1.554, 2.868], [0.419, 7.769, 7.241], [9.77, 4.159, 6.527], [4.388, 1.091, 5.265], [8.563, 8.517, 0.241], [8.219, 1.775, 8.303], [9.554, 2.297, 10.785], [3.521, 8.331, 0.072], [0.258, 1.973, 8.709], [4.797, 2.907, 10.908], [5.706, 10.278, 1.978], [9.809, 4.701, 10.569], [10.092, 4.719, 3.375], [3.881, 9.61, 3.871], [7.409, 5.208, 3.753], [4.551, 6.863, 4.506], [10.663, 10.407, 10.582], [0.43, 3.52, 1.026], [6.404, 0.858, 11.082], [3.016, 2.486, 1.687], [7.514, 7.802, 3.669], [6.399, 3.058, 5.86], [2.365, 3.741, 10.092], [1.153, 1.309, 0.118], [3.219, 10.686, 1.333], [6.146, 9.497, 5.601], [8.623, 10.555, 1.904], [3.623, 0.534, 10.156], [1.654, 10.008, 6.209], [2.079, 7.319, 9.418], [0.366, 1.642, 5.596], [0.77, 5.175, 5.45], [3.982, 4.063, 7.963], [7.89, 8.633, 7.614], [9.314, 9.988, 4.954], [9.406, 6.942, 5.543], [10.864, 7.476, 11.007], [5.372, 1.801, 8.288], [10.436, 7.98, 2.834], [9.323, 6.528, 8.576], [2.015, 0.717, 3.514], [8.817, 5.901, 1.552], [4.748, 4.857, 2.396], [2.776, 1.699, 7.475], [7.087, 6.339, 10.184], [6.708, 6.821, 6.159], [5.903, 9.224, 10.263], [8.893, 2.289, 4.978], [1.623, 10.159, 8.851], [4.026, 5.685, 10.407], [8.152, 10.606, 9.726]]}}, "run_times": ["melt and quench on the learned potential PET-MAD-S 1.6 (with VASP's single points, to correct its pressure), 6 runs (97 to 102 atoms): 3,233 to 6,930 s each on 4 vCPUs (AMD EPYC, Intel Xeon).", "r²SCAN+rVV10 relaxation in VASP, 6 runs (97 to 102 atoms): 569 to 1,475 s each on 16 vCPUs (AMD EPYC).", "r²SCAN response to a field in VASP, 4 runs (97 to 102 atoms): 2,121 to 3,089 s each on 16 vCPUs (AMD EPYC, Intel Xeon).", "r²SCAN+rVV10 force constants in VASP, 4 runs (97 to 102 atoms): 677 to 1,576 s each on 16 vCPUs (AMD EPYC, Intel Xeon).", "r²SCAN+rVV10 elastic constants in VASP, 6 runs (97 to 102 atoms): 1,070 to 6,601 s each on 16 vCPUs (AMD EPYC, Intel Xeon).", "HSE06 levels in VASP, 4 runs (97 to 102 atoms): 211 to 389 s each on 16 vCPUs (AMD EPYC, Intel Xeon).", "r²SCAN optical spectrum in VASP, 4 runs (97 to 102 atoms): 599 to 1,432 s each on 16 vCPUs (AMD EPYC, Intel Xeon)."]}